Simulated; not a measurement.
{"formula": "Rb3Pm(BO3)2", "space_group": "P-3m1", "property": "effective masses", "method": {"name": "r²SCAN without spin–orbit coupling or phonons, as the bare bands' conductivity masses, averaged over each edge's carriers at 300 K", "program": "Our DFT code and BoltzTraP2 26.3.1", "known_error": "We have no test with 4f electrons in the core, and in our tests against HSE06 with spin–orbit coupling, r²SCAN's mean masses were 8% off for the electrons of 12 semiconductors and 13% off for the holes of nine, which were mostly too light."}, "notes": ["A carrier's mass is the harmonic mean over directions.", "The distance to the next band is the least at one k-point, among the states within 0.1 eV of the edge.", "Real 4f levels, which are left out, can lie within the gap, and then take the place of a band edge.", "Values are capped at 50 mₑ. A heavier mass is only rough, and the interpolation's noise can make it far too light.", "The remaining notes are on the crystal's structure and ground state.", "Pm is calculated as trivalent, with its 4f electrons held in the core, so their moment and levels are left out. Its PAW file is pslibrary's, regenerated with an added f projector that was set by agreement with VASP.", "The gap in r²SCAN is usually too narrow, but the 4f levels that are left out, above all Pr's and Tb's, can really lie inside a wide gap, and make the real one narrower still."], "structure": {"cell": {"a": 5.699, "c": 7.133}, "sites": [["Rb", "1a", 0, 0, 0], ["Rb", "2d", "1/3", "2/3", 0.2481], ["Pm", "1b", 0, 0, 0.5], ["B", "2d", "1/3", "2/3", 0.6965], ["O", "6i", 0.1928, 0.8072, 0.6961]], "relaxed_in": "r²SCAN", "starting_structure": "a calculated one from the Alexandria database"}, "values": {"electron_mass_mₑ": 0.55, "electron_masses_by_direction_mₑ": {"in the ab plane": 0.66, "along c": 0.41}, "electron_density_of_states_mass_mₑ": 0.56, "effective_density_of_conduction_states_at_300_K_per_cm3": 1e+19, "conduction_bottom_at": "Γ", "distance_to_the_next_conduction_band_eV": 1.71, "hole_mass_mₑ": 2.6, "hole_masses_by_direction_mₑ": {"in the ab plane": 1.7, "along c": "over 50"}, "hole_density_of_states_mass_mₑ": 4.2, "effective_density_of_valence_states_at_300_K_per_cm3": 2.2e+20, "valence_top_at": "Γ", "distance_to_the_next_valence_band_eV": 0.17}, "ground_state": {"method": "r²SCAN", "program": "our DFT code", "energy_above_hull_meV_per_atom": 0, "magnetic_order_without_4f_moments": "none"}, "notes_on_the_results": {"notes": ["Holes, whose edge lies at Γ: 1.71 mₑ in the ab plane and 360 along c, with a harmonic mean of 2.56. Their density-of-states mass, with all bands and valleys, is 4.19 mₑ. At the edge's own wavevector, the next band lies 0.19 eV lower. Among the states within 0.1 eV of the edge, that vertical distance falls to about 0.17 eV."]}, "run_times": {"this_property": ["Our DFT code, r²SCAN single point with band energies, 2 runs (12 atoms, 4×4×4 k-mesh): 9 s (bands at 3 k-points) and 12 s (bands at 38 k-points) on 4 vCPUs (Intel Xeon).", "Our DFT code, r²SCAN single point with band energies, 4 runs (12 atoms, 4×4×4 k-mesh): from 6 s (bands at 113 k-points) to 17 s (bands at 320 k-points) on 16 vCPUs (Intel Xeon), summing to 47 s.", "BoltzTraP2, band interpolation and Boltzmann transport (12 atoms, 3 bands, 225 irreducible k-points): 6 s on 4 vCPUs (AMD EPYC).", "Together these used 14 vCPU-minutes."]}}